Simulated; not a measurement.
{"formula": "Ba2Sr6Mg", "space_group": "P-6m2", "property": "relaxed structure and formation energy", "method": {"name": "r²SCAN", "program": "dft", "known_error": "On alloys and other crystals with few anions or none in our tests, it missed measured formation enthalpies by 0.05 eV per atom and volumes by 1.5% on average. Its competing phases and elements may have used any of our builds. Put on one zero, their energies agreed within 0.13 meV per atom in nine of ten, but about one magnetic run in fifty ended in another state."}, "notes": ["A learned potential took the relaxation's first steps, and DFT finished it. No distortion of lower symmetry was looked for, except any that an order of spins or orbitals brings, so the crystal may be unstable against one.", "The hull is built from a list of measured and predicted phases of these elements, in the same method. Most of those were relaxed by a learned potential and then loosely by DFT, which in a few left the potential's cell as it was.", "The states at the Fermi level are averaged over about 0.1 eV.", "A label such as Sr1 counts that element's sites, in the structure's order.", "The formation energy is relative to bcc Ba, fcc Sr (ferromagnetic in r²SCAN, unlike the real metal; the moments lower that metal by about 8 meV per Sr atom) and hcp Mg.", "Our list of phases has no other structure of this formula, so none was compared."], "caution": "Some of these results are doubtful; see the notes after them.", "values": {"formation_energy_eV_per_atom": 0.045, "energy_above_hull_meV_per_atom": 72, "cohesive_energy_eV_per_atom": 1.79, "band_gap_eV": 0.0, "states_at_fermi_level_per_eV_per_atom": 0.6, "unenhanced_sommerfeld_coefficient_mJ_per_K2_per_mol_of_atoms": 1.42, "density_g_per_cm3": 2.74, "volume_Å3_per_atom": 55.48, "magnetic_order": "ferromagnetic", "kind_of_order_is_decided_in_this_method": true, "net_moment_μB_per_formula_unit": 1.04, "dimensions_of_bonding": 3, "is_polar": false, "nearest_neighbours_Å": {"Sr–Mg": 3.63, "Sr–Sr": 4.05, "Ba–Ba": 4.33}, "neighbours": {"Ba": "6 Ba at 4.33 Å and 6 Sr (3 at 4.38 and 3 at 4.39 Å) [anticuboctahedron]", "Sr1": "3 Mg at 3.63 Å and 9 Sr (3 at 4.30 and 6 at 4.33 Å) [anticuboctahedron]", "Sr2": "9 Sr (3 at 4.30 and 6 at 4.33 Å) and 3 Ba at 4.39 Å [anticuboctahedron]", "Sr3": "7 Sr (1 at 4.05 and 6 at 4.33 Å) and 3 Ba at 4.38 Å", "Mg": "6 Sr at 3.63 Å [trigonal prism]"}, "lowest_mixture_of_other_formulas": [{"formula": "BaSr17", "space_group": "C2/m", "share_of_atoms": 0.616, "formation_energy_eV_per_atom": -0.006, "structure_is_by_analogy": true}, {"formula": "Ba13Sr2", "space_group": "P-1", "share_of_atoms": 0.217, "formation_energy_eV_per_atom": -0.022, "structure_is_from": "Alexandria"}, {"formula": "SrMg2", "space_group": "P6_3/mmc", "share_of_atoms": 0.167, "formation_energy_eV_per_atom": -0.111, "structure_is_from": "the Materials Project"}], "energy_above_that_mixture_meV_per_atom": 72}, "structure": {"cell": {"a": 4.331, "c": 30.735}, "sites": [["Ba", "2g", 0, 0, 0.317], ["Sr", "2g", 0, 0, 0.0857], ["Sr", "2h", "1/3", "2/3", 0.1996], ["Sr", "2h", "1/3", "2/3", 0.434], ["Mg", "1c", "1/3", "2/3", 0]], "relaxed_in": "r²SCAN", "before_relaxation": {"source": "a calculated one from the Alexandria database", "space_group": "P-6m2", "cell": {"a": 4.261, "c": 30.78}, "sites": [["Ba", "2g", 0, 0, 0.3194], ["Sr", "2g", 0, 0, 0.0867], ["Sr", "2h", "1/3", "2/3", 0.2015], ["Sr", "2h", "1/3", "2/3", 0.4357], ["Mg", "1c", "1/3", "2/3", 0]]}}, "notes_on_the_results": {"notes": ["DFT often gives a metal weak moments that the real one lacks, so this one's may not be real.", "In its magnetic order, a distortion shifts atoms by up to 0.02 Å, which is averaged out in the structure that is given."]}, "run_times": {"relaxation_and_ground_state": ["The learned potential PET-MAD, first guess at the structure, which DFT may not use (9 atoms): 11 s on 4 vCPUs (Intel Xeon).", "r²SCAN single point, 4 runs (9 atoms): from 22 s (128 k-points, light settings) to 3.0 min (128 k-points, spin-polarised, light settings) on 4 vCPUs (Intel Xeon), summing to 6.1 min.", "r²SCAN single point, 7 runs (spin-polarised, light settings): from 30 s to 2.5 min (both of those: 18 atoms, 64 k-points) on 16 vCPUs, summing to 9.9 min.", "r²SCAN relaxation, 4 runs (spin-polarised): from 1.8 min (9 atoms, 162 k-points, 5 steps) to 3.0 min (18 atoms, 144 k-points, 4 steps) on 16 vCPUs (Intel Xeon), summing to 8.8 min.", "r²SCAN single point with band energies (9 atoms, 288 k-points, bands at 60 k-points, spin-polarised): 2.2 min on 16 vCPUs (Intel Xeon).", "Together these used 6.0 vCPU-hours."]}}